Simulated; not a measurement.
{"material": "amorphous Nb₀.₆Hf₀.₄O₁.₄N₀.₆ on GaN", "family": "amorphous insulators on GaN and silicon carbide", "design": {"channel": "GaN", "host": "Nb", "guest": "Hf", "share": 0.4, "nitrogen": 0.3}, "what": "one periodic stack of amorphous Nb₀.₆Hf₀.₄O₁.₄N₀.₆ and GaN(0001), with two interfaces", "formula": "Ga120Hf14Nb21H18N143O55", "method": "Quenched from the melt with the learned potential PET-MAD, and partly relaxed in r²SCAN with the channel's inner planes held. The barriers use this stack's line-up, HSE06 edges for the channel, and dielectric-dependent PBE0 edges for the vibrating glass. The channel is two mirrored halves, whose backs are capped with hydrogen and face each other across a gap.", "check_against_measurements": {"summary": "Barriers for holes were compared with 18 photoemission values from three groups, mostly of simple oxides on GaN. A change of insulator within one group's values was 0.63 eV off, against 1.03 eV for predicting no change, but among the metal oxides alone it was hardly better than predicting no change. Barriers for electrons failed the same check (1.6 eV off, no better than no change), and oxynitrides, the interface's own dipole and the other properties are unchecked.", "properties": {"barrier for holes": {"bar": "missed, with an error in a change of 0.63 eV, where 0.5 was allowed and predicting no change gives 1.03", "least_change_taken_as_resolved": "0.65 eV"}}, "failed": {"barrier for electrons": "an error in a change of 1.63 eV, against a bar of 0.50 and 1.60 for predicting no change"}}, "known_limit": "Against 12 measured cases on GaN and SiC, ten of this method's conduction edges were within about 0.8 eV, as often high as low. MgO's was about 3 eV too low, and that of an oxide of Al and Ti 1.5 eV too high. So a change in the barrier for electrons between insulators was no better than predicting none.", "caveats": ["By our own rule, a cell is partly crystallised if its cations' strongest Bragg peak is over half a perfect crystal's. Glassy ones have 0.15 to 0.4 of it, and some lie between.", "The hybrid's gaps of these glasses can miss those of real films by about 2 eV either way. Silica's is 9.9 eV against a measured 8.9 (Afanas'ev and Stesmans, 2000), and MgO's barriers on GaN are 2.3 eV for holes and 0.1 for electrons, against a measured 1.2 and 2.8 (Supardan and colleagues, 2019)."], "quench_ps": 13.8, "partly_crystallised": false, "strongest_bragg_peak_of_the_cations": 0.32, "barriers_ev": {"electrons": 0.456, "holes": -0.201}, "r2scan_gap_at_one_k_point_ev": 2.147, "largest_force_left_ev_angstrom": 0.09, "structure_from_learned_potential": {"lattice_angstrom": [[9.567, 5.524, 0.0], [-9.567, 5.524, 0.0], [0.0, 0.0, 46.764]], "sites_fractional": [["Ga", 0.0067, 0.5089, 0.5991], ["Ga", 0.172, 0.8427, 0.5986], ["Ga", 0.0066, 0.0092, 0.5986], ["Ga", 0.1727, 0.3448, 0.5999], ["Ga", 0.3398, 0.6787, 0.5999], ["Ga", 0.3409, 0.1788, 0.5993], ["Ga", 0.5056, 0.5107, 0.5998], ["Ga", 0.6741, 0.8437, 0.5997], ["Ga", 0.5051, 0.0106, 0.6005], ["Ga", 0.6723, 0.344, 0.5989], ["Ga", 0.8419, 0.6789, 0.6001], ["Ga", 0.8367, 0.1764, 0.5999], ["N", 0.1736, 0.6765, 0.5861], ["N", 0.3388, 0.0104, 0.5863], ["N", 0.1729, 0.1778, 0.5859], ["N", 0.3383, 0.5106, 0.5862], ["N", 0.5066, 0.8437, 0.5865], ["N", 0.5058, 0.3444, 0.5855], ["N", 0.6731, 0.6761, 0.5867], ["N", 0.8398, 0.01, 0.5858], ["N", 0.6705, 0.176, 0.5856], ["N", 0.8392, 0.51, 0.5857], ["N", 0.0059, 0.8428, 0.5852], ["N", 0.0052, 0.3407, 0.5863], ["Ga", 0.1677, 0.6678, 0.5443], ["Ga", 0.3344, 0.0016, 0.5445], ["Ga", 0.1676, 0.1682, 0.5443], ["Ga", 0.334, 0.5012, 0.5445], ["Ga", 0.501, 0.8347, 0.5447], ["Ga", 0.5008, 0.3347, 0.5442], ["Ga", 0.6677, 0.6678, 0.5447], ["Ga", 0.8341, 0.0012, 0.5444], ["Ga", 0.667, 0.1676, 0.5444], ["Ga", 0.8339, 0.5013, 0.5444], ["Ga", 0.0004, 0.8341, 0.544], ["Ga", 0.0005, 0.3338, 0.5445], ["N", 0.0, 0.5, 0.5308], ["N", 0.1667, 0.8333, 0.5308], ["N", 0.0, 0.0, 0.5308], ["N", 0.1667, 0.3333, 0.5308], ["N", 0.3333, 0.6667, 0.5308], ["N", 0.3333, 0.1667, 0.5308], ["N", 0.5, 0.5, 0.5308], ["N", 0.6667, 0.8333, 0.5308], ["N", 0.5, 0.0, 0.5308], ["N", 0.6667, 0.3333, 0.5308], ["N", 0.8333, 0.6667, 0.5308], ["N", 0.8333, 0.1667, 0.5308], ["Ga", 0.0, 0.5, 0.4889], ["Ga", 0.1667, 0.8333, 0.4889], ["Ga", 0.0, 0.0, 0.4889], ["Ga", 0.1667, 0.3333, 0.4889], ["Ga", 0.3333, 0.6667, 0.4889], ["Ga", 0.3333, 0.1667, 0.4889], ["Ga", 0.5, 0.5, 0.4889], ["Ga", 0.6667, 0.8333, 0.4889], ["Ga", 0.5, 0.0, 0.4889], ["Ga", 0.6667, 0.3333, 0.4889], ["Ga", 0.8333, 0.6667, 0.4889], ["Ga", 0.8333, 0.1667, 0.4889], ["N", 0.1667, 0.6667, 0.4752], ["N", 0.3333, 1.0, 0.4752], ["N", 0.1667, 0.1667, 0.4752], ["N", 0.3333, 0.5, 0.4752], ["N", 0.5, 0.8333, 0.4752], ["N", 0.5, 0.3333, 0.4752], ["N", 0.6667, 0.6667, 0.4752], ["N", 0.8333, 1.0, 0.4752], ["N", 0.6667, 0.1667, 0.4752], ["N", 0.8333, 0.5, 0.4752], ["N", 0.0, 0.8333, 0.4752], ["N", 1.0, 0.3333, 0.4752], ["Ga", 0.1667, 0.6667, 0.4334], ["Ga", 0.3333, 1.0, 0.4334], ["Ga", 0.1667, 0.1667, 0.4334], ["Ga", 0.3333, 0.5, 0.4334], ["Ga", 0.5, 0.8333, 0.4334], ["Ga", 0.5, 0.3333, 0.4334], ["Ga", 0.6667, 0.6667, 0.4334], ["Ga", 0.8333, 1.0, 0.4334], ["Ga", 0.6667, 0.1667, 0.4334], ["Ga", 0.8333, 0.5, 0.4334], ["Ga", 0.0, 0.8333, 0.4334], ["Ga", 1.0, 0.3333, 0.4334], ["N", 0.0, 0.5, 0.4197], ["N", 0.1667, 0.8333, 0.4197], ["N", 0.0, 0.0, 0.4197], ["N", 0.1667, 0.3333, 0.4197], ["N", 0.3333, 0.6667, 0.4197], ["N", 0.3333, 0.1667, 0.4197], ["N", 0.5, 0.5, 0.4197], ["N", 0.6667, 0.8333, 0.4197], ["N", 0.5, 0.0, 0.4197], ["N", 0.6667, 0.3333, 0.4197], ["N", 0.8333, 0.6667, 0.4197], ["N", 0.8333, 0.1667, 0.4197], ["Ga", 0.0, 0.5, 0.3778], ["Ga", 0.1667, 0.8333, 0.3778], ["Ga", 0.0, 0.0, 0.3778], ["Ga", 0.1667, 0.3333, 0.3778], ["Ga", 0.3333, 0.6667, 0.3778], ["Ga", 0.3333, 0.1667, 0.3778], ["Ga", 0.5, 0.5, 0.3778], ["Ga", 0.6667, 0.8333, 0.3778], ["Ga", 0.5, 0.0, 0.3778], ["Ga", 0.6667, 0.3333, 0.3778], ["Ga", 0.8333, 0.6667, 0.3778], ["Ga", 0.8333, 0.1667, 0.3778], ["N", 0.1667, 0.6667, 0.3641], ["N", 0.3333, 1.0, 0.3641], ["N", 0.1667, 0.1667, 0.3641], ["N", 0.3333, 0.5, 0.3641], ["N", 0.5, 0.8333, 0.3641], ["N", 0.5, 0.3333, 0.3641], ["N", 0.6667, 0.6667, 0.3641], ["N", 0.8333, 1.0, 0.3641], ["N", 0.6667, 0.1667, 0.3641], ["N", 0.8333, 0.5, 0.3641], ["N", 0.0, 0.8333, 0.3641], ["N", 1.0, 0.3333, 0.3641], ["H", 0.3333, 1.0, 0.3423], ["H", 0.1667, 0.1667, 0.3423], ["H", 0.3333, 0.5, 0.3423], ["H", 0.5, 0.8333, 0.3423], ["H", 0.6667, 0.6667, 0.3423], ["H", 0.6667, 0.1667, 0.3423], ["H", 0.8333, 0.5, 0.3423], ["H", 0.0, 0.8333, 0.3423], ["H", 1.0, 0.3333, 0.3423], ["Ga", 0.9999, 0.4971, 0.0032], ["Ga", 0.1683, 0.839, 0.9993], ["Ga", 0.9771, 0.9799, 0.9975], ["Ga", 0.1658, 0.3293, 0.0003], ["Ga", 0.3306, 0.6655, 0.9985], ["Ga", 0.3293, 0.1631, 0.9986], ["Ga", 0.4992, 0.4997, 0.0009], ["Ga", 0.6843, 0.8361, 0.9968], ["Ga", 0.5054, 0.997, 0.9996], ["Ga", 0.661, 0.327, 0.0003], ["Ga", 0.8341, 0.6618, 0.0013], ["Ga", 0.8334, 0.1691, 0.0088], ["N", 0.1671, 0.6705, 0.0134], ["N", 0.3403, 0.0028, 0.0131], ["N", 0.1553, 0.1538, 0.011], ["N", 0.331, 0.499, 0.0135], ["N", 0.506, 0.827, 0.011], ["N", 0.4952, 0.3298, 0.0132], ["N", 0.6668, 0.6639, 0.0134], ["N", 0.8311, 0.0028, 0.0159], ["N", 0.6656, 0.1664, 0.0153], ["N", 0.829, 0.4928, 0.0147], ["N", 0.9984, 0.83, 0.0141], ["N", 0.0042, 0.3313, 0.016], ["Ga", 0.1679, 0.6686, 0.0554], ["Ga", 0.3344, 0.0006, 0.055], ["Ga", 0.1645, 0.164, 0.0543], ["Ga", 0.3333, 0.5006, 0.0554], ["Ga", 0.5014, 0.832, 0.0541], ["Ga", 0.4991, 0.3327, 0.0553], ["Ga", 0.6667, 0.6667, 0.0553], ["Ga", 0.8332, 0.9982, 0.057], ["Ga", 0.6647, 0.1666, 0.0569], ["Ga", 0.8323, 0.4992, 0.056], ["Ga", 0.0003, 0.8332, 0.0555], ["Ga", 0.0022, 0.3343, 0.0574], ["N", 0.0, 0.5, 0.0692], ["N", 0.1667, 0.8333, 0.0692], ["N", 0.0, 0.0, 0.0692], ["N", 0.1667, 0.3333, 0.0692], ["N", 0.3333, 0.6667, 0.0692], ["N", 0.3333, 0.1667, 0.0692], ["N", 0.5, 0.5, 0.0692], ["N", 0.6667, 0.8333, 0.0692], ["N", 0.5, 0.0, 0.0692], ["N", 0.6667, 0.3333, 0.0692], ["N", 0.8333, 0.6667, 0.0692], ["N", 0.8333, 0.1667, 0.0692], ["Ga", 0.0, 0.5, 0.1111], ["Ga", 0.1667, 0.8333, 0.1111], ["Ga", 0.0, 0.0, 0.1111], ["Ga", 0.1667, 0.3333, 0.1111], ["Ga", 0.3333, 0.6667, 0.1111], ["Ga", 0.3333, 0.1667, 0.1111], ["Ga", 0.5, 0.5, 0.1111], ["Ga", 0.6667, 0.8333, 0.1111], ["Ga", 0.5, 0.0, 0.1111], ["Ga", 0.6667, 0.3333, 0.1111], ["Ga", 0.8333, 0.6667, 0.1111], ["Ga", 0.8333, 0.1667, 0.1111], ["N", 0.1667, 0.6667, 0.1248], ["N", 0.3333, 1.0, 0.1248], ["N", 0.1667, 0.1667, 0.1248], ["N", 0.3333, 0.5, 0.1248], ["N", 0.5, 0.8333, 0.1248], ["N", 0.5, 0.3333, 0.1248], ["N", 0.6667, 0.6667, 0.1248], ["N", 0.8333, 1.0, 0.1248], ["N", 0.6667, 0.1667, 0.1248], ["N", 0.8333, 0.5, 0.1248], ["N", 0.0, 0.8333, 0.1248], ["N", 1.0, 0.3333, 0.1248], ["Ga", 0.1667, 0.6667, 0.1666], ["Ga", 0.3333, 1.0, 0.1666], ["Ga", 0.1667, 0.1667, 0.1666], ["Ga", 0.3333, 0.5, 0.1666], ["Ga", 0.5, 0.8333, 0.1666], ["Ga", 0.5, 0.3333, 0.1666], ["Ga", 0.6667, 0.6667, 0.1666], ["Ga", 0.8333, 1.0, 0.1666], ["Ga", 0.6667, 0.1667, 0.1666], ["Ga", 0.8333, 0.5, 0.1666], ["Ga", 0.0, 0.8333, 0.1666], ["Ga", 1.0, 0.3333, 0.1666], ["N", 0.0, 0.5, 0.1803], ["N", 0.1667, 0.8333, 0.1803], ["N", 0.0, 0.0, 0.1803], ["N", 0.1667, 0.3333, 0.1803], ["N", 0.3333, 0.6667, 0.1803], ["N", 0.3333, 0.1667, 0.1803], ["N", 0.5, 0.5, 0.1803], ["N", 0.6667, 0.8333, 0.1803], ["N", 0.5, 0.0, 0.1803], ["N", 0.6667, 0.3333, 0.1803], ["N", 0.8333, 0.6667, 0.1803], ["N", 0.8333, 0.1667, 0.1803], ["Ga", 0.0, 0.5, 0.2222], ["Ga", 0.1667, 0.8333, 0.2222], ["Ga", 0.0, 0.0, 0.2222], ["Ga", 0.1667, 0.3333, 0.2222], ["Ga", 0.3333, 0.6667, 0.2222], ["Ga", 0.3333, 0.1667, 0.2222], ["Ga", 0.5, 0.5, 0.2222], ["Ga", 0.6667, 0.8333, 0.2222], ["Ga", 0.5, 0.0, 0.2222], ["Ga", 0.6667, 0.3333, 0.2222], ["Ga", 0.8333, 0.6667, 0.2222], ["Ga", 0.8333, 0.1667, 0.2222], ["N", 0.1667, 0.6667, 0.2358], ["N", 0.3333, 1.0, 0.2358], ["N", 0.1667, 0.1667, 0.2358], ["N", 0.3333, 0.5, 0.2358], ["N", 0.5, 0.8333, 0.2358], ["N", 0.5, 0.3333, 0.2358], ["N", 0.6667, 0.6667, 0.2358], ["N", 0.8333, 1.0, 0.2358], ["N", 0.6667, 0.1667, 0.2358], ["N", 0.8333, 0.5, 0.2358], ["N", 0.0, 0.8333, 0.2358], ["N", 1.0, 0.3333, 0.2358], ["H", 0.3333, 1.0, 0.2577], ["H", 0.1667, 0.1667, 0.2577], ["H", 0.3333, 0.5, 0.2577], ["H", 0.5, 0.8333, 0.2577], ["H", 0.6667, 0.6667, 0.2577], ["H", 0.6667, 0.1667, 0.2577], ["H", 0.8333, 0.5, 0.2577], ["H", 0.0, 0.8333, 0.2577], ["H", 1.0, 0.3333, 0.2577], ["O", 0.0209, 0.5883, 0.8582], ["Nb", 0.8666, 0.4525, 0.8779], ["O", 0.8954, 0.6436, 0.8132], ["O", 0.6537, 0.3583, 0.8005], ["Nb", 0.1402, 0.499, 0.9399], ["N", 0.6878, 0.7427, 0.9069], ["O", 0.2339, 0.4346, 0.9107], ["Hf", 0.1069, 0.7399, 0.8287], ["O", 0.4732, 0.695, 0.6879], ["O", 0.1725, 0.862, 0.6382], ["O", 0.6563, 0.6794, 0.7382], ["O", 0.1938, 0.3616, 0.6405], ["Hf", 0.1662, 0.9838, 0.76], ["O", 0.0135, 0.8905, 0.9176], ["Nb", 0.6451, 0.8658, 0.8822], ["N", 0.3416, 0.4922, 0.7445], ["O", 0.2741, 0.2033, 0.8458], ["Nb", 0.5148, 0.5199, 0.7566], ["O", 0.4801, 0.7289, 0.8633], ["N", 0.8168, 0.1677, 0.6404], ["O", 0.2088, 0.1841, 0.9099], ["O", 0.7552, 0.3036, 0.9109], ["Nb", 0.7102, 0.5272, 0.821], ["Nb", 0.2577, 0.0451, 0.8246], ["O", 0.9972, 0.2595, 0.7432], ["O", 0.0096, 0.1709, 0.6839], ["O", 0.4004, 0.0601, 0.914], ["Hf", 0.5503, 0.2004, 0.7745], ["N", 0.673, 0.3588, 0.64], ["O", 0.876, 0.697, 0.6391], ["O", 0.3404, 0.8565, 0.6898], ["Hf", 0.8452, 0.1312, 0.8442], ["N", 0.3545, 0.3485, 0.6879], ["N", 0.4571, 0.4158, 0.9006], ["N", 0.6456, 0.6369, 0.8479], ["Nb", 0.5377, 0.3896, 0.6625], ["O", 0.283, 0.6493, 0.9589], ["N", 0.6241, 0.9983, 0.8446], ["O", 0.3085, 0.7943, 0.8236], ["O", 0.8775, 0.8971, 0.6902], ["Hf", 0.588, 0.1228, 0.9283], ["O", 0.9878, 0.7111, 0.6885], ["N", 0.83, 0.8754, 0.9666], ["O", 0.1135, 0.5904, 0.7648], ["N", 0.139, 0.8954, 0.799], ["O", 0.6912, 0.5257, 0.6886], ["Hf", 0.8734, 0.5316, 0.6602], ["Hf", 0.826, 0.7267, 0.7168], ["O", 0.7336, 0.262, 0.7506], ["Nb", 0.6543, 0.1695, 0.662], ["O", 0.3481, 0.2191, 0.6384], ["Hf", 0.2477, 0.3168, 0.8772], ["Nb", 0.486, 0.6202, 0.829], ["O", 0.3566, 0.6894, 0.6399], ["O", 0.6975, 0.8682, 0.6391], ["O", 0.8419, 0.6319, 0.9622], ["O", 0.1795, 0.8991, 0.9626], ["Nb", 0.8155, 0.0211, 0.6625], ["O", 0.6593, 0.3078, 0.9606], ["Nb", 0.3776, 0.2186, 0.714], ["Hf", 0.9883, 0.0728, 0.7214], ["N", 0.5029, 0.5175, 0.6408], ["Nb", 0.8427, 0.7734, 0.9333], ["N", 0.8027, 0.5758, 0.9086], ["Hf", 0.1524, 0.2728, 0.8149], ["Hf", 0.7179, 0.3878, 0.7203], ["O", 0.1832, 0.3555, 0.9603], ["Nb", 0.0687, 0.6502, 0.7305], ["Nb", 0.3468, 0.3633, 0.9366], ["O", 0.6262, 0.9865, 0.9064], ["O", 0.5571, 0.0165, 0.9626], ["O", 0.8177, 0.363, 0.6877], ["N", 0.511, 0.0234, 0.641], ["N", 0.6667, 0.0186, 0.6846], ["O", 0.1606, 0.4156, 0.7902], ["O", 0.0085, 0.5167, 0.6378], ["N", 0.7098, 0.4511, 0.8586], ["N", 0.1871, 0.0469, 0.6858], ["Nb", 0.5013, 0.9242, 0.8154], ["O", 0.1824, 0.156, 0.7362], ["O", 0.5273, 0.7733, 0.8032], ["Nb", 0.1777, 0.1868, 0.6607], ["O", 0.8497, 0.2992, 0.8582], ["O", 0.062, 0.2396, 0.8546], ["O", 0.3757, 0.0927, 0.7496], ["O", 0.4359, 0.0803, 0.8104], ["Nb", 0.1582, 0.4506, 0.7503], ["Nb", 0.0605, 0.884, 0.6635], ["N", 0.9864, 0.4475, 0.9648], ["N", 0.5296, 0.3575, 0.7429], ["O", 0.0182, 0.5151, 0.9122], ["O", 0.4829, 0.49, 0.961], ["O", 0.8075, 0.0056, 0.7459], ["N", 0.9177, 0.16, 0.8022], ["O", 0.1794, 0.8359, 0.7375], ["O", 0.6211, 0.0566, 0.7828], ["O", 0.1301, 0.5328, 0.7132], ["O", 0.827, 0.971, 0.8673], ["Hf", 0.3565, 0.5303, 0.664], ["O", 0.3236, 0.1952, 0.9582], ["Nb", 0.8203, 0.146, 0.7678], ["Nb", 0.4688, 0.851, 0.6705], ["Nb", 0.6432, 0.5544, 0.8874], ["N", 0.5443, 0.5323, 0.7973], ["N", 0.0309, 0.0226, 0.6396], ["O", 0.2077, 0.1507, 0.7935], ["O", 0.1771, 0.91, 0.8536], ["Hf", 0.221, 0.0216, 0.9297], ["N", 0.8707, 0.579, 0.7356], ["Hf", 0.8342, 0.4603, 0.9415], ["N", 0.5247, 0.2246, 0.6913], ["O", 0.3139, 0.453, 0.8398], ["O", 0.9712, 0.8927, 0.7406]]}, "structure_after_r2scan": {"lattice_angstrom": [[9.567, 5.524, 0.0], [-9.567, 5.524, 0.0], [0.0, 0.0, 46.764]], "sites_fractional": [["Ga", 0.0046, 0.5039, 0.5995], ["Ga", 0.17, 0.8375, 0.5987], ["Ga", 0.0046, 0.0038, 0.5988], ["Ga", 0.1707, 0.339, 0.6002], ["Ga", 0.3381, 0.6727, 0.6002], ["Ga", 0.3386, 0.1735, 0.5994], ["Ga", 0.5043, 0.5052, 0.6004], ["Ga", 0.6715, 0.8383, 0.5995], ["Ga", 0.5028, 0.0046, 0.6008], ["Ga", 0.6704, 0.338, 0.5991], ["Ga", 0.8397, 0.6729, 0.6003], ["Ga", 0.8354, 0.1712, 0.6002], ["N", 0.1719, 0.6715, 0.5864], ["N", 0.3369, 0.0055, 0.5865], ["N", 0.171, 0.1728, 0.5861], ["N", 0.337, 0.5054, 0.5866], ["N", 0.5041, 0.8382, 0.5865], ["N", 0.504, 0.3393, 0.5857], ["N", 0.6714, 0.671, 0.5868], ["N", 0.8379, 0.005, 0.5859], ["N", 0.669, 0.1704, 0.5858], ["N", 0.8374, 0.5051, 0.5859], ["N", 0.0039, 0.8376, 0.5853], ["N", 0.0038, 0.3362, 0.5865], ["Ga", 0.1675, 0.6671, 0.5445], ["Ga", 0.3343, 0.001, 0.5446], ["Ga", 0.1673, 0.1677, 0.5445], ["Ga", 0.3338, 0.5006, 0.5448], ["Ga", 0.5005, 0.8342, 0.5447], ["Ga", 0.5006, 0.3343, 0.5443], ["Ga", 0.6674, 0.667, 0.5448], ["Ga", 0.8339, 0.0009, 0.5444], ["Ga", 0.6668, 0.167, 0.5445], ["Ga", 0.8337, 0.5008, 0.5445], ["Ga", 0.0001, 0.8336, 0.5441], ["Ga", 0.0004, 0.3333, 0.5447], ["N", 0.0, 0.5, 0.5308], ["N", 0.1667, 0.8333, 0.5308], ["N", 0.0, 0.0, 0.5308], ["N", 0.1667, 0.3333, 0.5308], ["N", 0.3333, 0.6667, 0.5308], ["N", 0.3333, 0.1667, 0.5308], ["N", 0.5, 0.5, 0.5308], ["N", 0.6667, 0.8333, 0.5308], ["N", 0.5, 0.0, 0.5308], ["N", 0.6667, 0.3333, 0.5308], ["N", 0.8333, 0.6667, 0.5308], ["N", 0.8333, 0.1667, 0.5308], ["Ga", 0.0, 0.5, 0.4889], ["Ga", 0.1667, 0.8333, 0.4889], ["Ga", 0.0, 0.0, 0.4889], ["Ga", 0.1667, 0.3333, 0.4889], ["Ga", 0.3333, 0.6667, 0.4889], ["Ga", 0.3333, 0.1667, 0.4889], ["Ga", 0.5, 0.5, 0.4889], ["Ga", 0.6667, 0.8333, 0.4889], ["Ga", 0.5, 0.0, 0.4889], ["Ga", 0.6667, 0.3333, 0.4889], ["Ga", 0.8333, 0.6667, 0.4889], ["Ga", 0.8333, 0.1667, 0.4889], ["N", 0.1667, 0.6667, 0.4752], ["N", 0.3333, 1.0, 0.4752], ["N", 0.1667, 0.1667, 0.4752], ["N", 0.3333, 0.5, 0.4752], ["N", 0.5, 0.8333, 0.4752], ["N", 0.5, 0.3333, 0.4752], ["N", 0.6667, 0.6667, 0.4752], ["N", 0.8333, 1.0, 0.4752], ["N", 0.6667, 0.1667, 0.4752], ["N", 0.8333, 0.5, 0.4752], ["N", 0.0, 0.8333, 0.4752], ["N", 1.0, 0.3333, 0.4752], ["Ga", 0.1667, 0.6667, 0.4334], ["Ga", 0.3333, 1.0, 0.4334], ["Ga", 0.1667, 0.1667, 0.4334], ["Ga", 0.3333, 0.5, 0.4334], ["Ga", 0.5, 0.8333, 0.4334], ["Ga", 0.5, 0.3333, 0.4334], ["Ga", 0.6667, 0.6667, 0.4334], ["Ga", 0.8333, 1.0, 0.4334], ["Ga", 0.6667, 0.1667, 0.4334], ["Ga", 0.8333, 0.5, 0.4334], ["Ga", 0.0, 0.8333, 0.4334], ["Ga", 1.0, 0.3333, 0.4334], ["N", 0.0, 0.5, 0.4197], ["N", 0.1667, 0.8333, 0.4197], ["N", 0.0, 0.0, 0.4197], ["N", 0.1667, 0.3333, 0.4197], ["N", 0.3333, 0.6667, 0.4197], ["N", 0.3333, 0.1667, 0.4197], ["N", 0.5, 0.5, 0.4197], ["N", 0.6667, 0.8333, 0.4197], ["N", 0.5, 0.0, 0.4197], ["N", 0.6667, 0.3333, 0.4197], ["N", 0.8333, 0.6667, 0.4197], ["N", 0.8333, 0.1667, 0.4197], ["Ga", 0.0, 0.5, 0.3778], ["Ga", 0.1667, 0.8333, 0.3778], ["Ga", 0.0, 0.0, 0.3778], ["Ga", 0.1667, 0.3333, 0.3778], ["Ga", 0.3333, 0.6667, 0.3778], ["Ga", 0.3333, 0.1667, 0.3778], ["Ga", 0.5, 0.5, 0.3778], ["Ga", 0.6667, 0.8333, 0.3778], ["Ga", 0.5, 0.0, 0.3778], ["Ga", 0.6667, 0.3333, 0.3778], ["Ga", 0.8333, 0.6667, 0.3778], ["Ga", 0.8333, 0.1667, 0.3778], ["N", 0.1667, 0.6667, 0.3641], ["N", 0.3333, 1.0, 0.3641], ["N", 0.1667, 0.1667, 0.3641], ["N", 0.3333, 0.5, 0.3641], ["N", 0.5, 0.8333, 0.3641], ["N", 0.5, 0.3333, 0.3641], ["N", 0.6667, 0.6667, 0.3641], ["N", 0.8333, 1.0, 0.3641], ["N", 0.6667, 0.1667, 0.3641], ["N", 0.8333, 0.5, 0.3641], ["N", 0.0, 0.8333, 0.3641], ["N", 1.0, 0.3333, 0.3641], ["H", 0.3333, 1.0, 0.3423], ["H", 0.1667, 0.1667, 0.3423], ["H", 0.3333, 0.5, 0.3423], ["H", 0.5, 0.8333, 0.3423], ["H", 0.6667, 0.6667, 0.3423], ["H", 0.6667, 0.1667, 0.3423], ["H", 0.8333, 0.5, 0.3423], ["H", 0.0, 0.8333, 0.3423], ["H", 1.0, 0.3333, 0.3423], ["Ga", 0.9964, 0.494, 0.0029], ["Ga", 0.1643, 0.8356, 0.9995], ["Ga", 0.9739, 0.9763, 0.9971], ["Ga", 0.162, 0.3263, 0.0003], ["Ga", 0.3261, 0.6619, 0.998], ["Ga", 0.3261, 0.1605, 0.9986], ["Ga", 0.4945, 0.4958, 0.0005], ["Ga", 0.6812, 0.8333, 0.9964], ["Ga", 0.5023, 0.9946, 0.9998], ["Ga", 0.6575, 0.3243, 0.0003], ["Ga", 0.8305, 0.6592, 0.0008], ["Ga", 0.8314, 0.168, 0.0078], ["N", 0.164, 0.6676, 0.0134], ["N", 0.3367, 0.0001, 0.0131], ["N", 0.1531, 0.152, 0.0113], ["N", 0.3275, 0.4967, 0.0134], ["N", 0.502, 0.8237, 0.0109], ["N", 0.492, 0.3273, 0.0134], ["N", 0.663, 0.6605, 0.0132], ["N", 0.8283, 0.0008, 0.0155], ["N", 0.6632, 0.1639, 0.0154], ["N", 0.8261, 0.4906, 0.0147], ["N", 0.9946, 0.8268, 0.0143], ["N", 0.0018, 0.3291, 0.0163], ["Ga", 0.1674, 0.6681, 0.0552], ["Ga", 0.334, 0.0005, 0.0549], ["Ga", 0.1641, 0.1637, 0.0542], ["Ga", 0.3328, 0.5004, 0.0551], ["Ga", 0.5009, 0.8312, 0.0539], ["Ga", 0.4986, 0.3325, 0.0552], ["Ga", 0.6661, 0.6662, 0.055], ["Ga", 0.8331, 0.9985, 0.0565], ["Ga", 0.6648, 0.1666, 0.0567], ["Ga", 0.8319, 0.4991, 0.0558], ["Ga", 0.9996, 0.8328, 0.0554], ["Ga", 0.0018, 0.3338, 0.0573], ["N", 0.0, 0.5, 0.0692], ["N", 0.1667, 0.8333, 0.0692], ["N", 0.0, 0.0, 0.0692], ["N", 0.1667, 0.3333, 0.0692], ["N", 0.3333, 0.6667, 0.0692], ["N", 0.3333, 0.1667, 0.0692], ["N", 0.5, 0.5, 0.0692], ["N", 0.6667, 0.8333, 0.0692], ["N", 0.5, 0.0, 0.0692], ["N", 0.6667, 0.3333, 0.0692], ["N", 0.8333, 0.6667, 0.0692], ["N", 0.8333, 0.1667, 0.0692], ["Ga", 0.0, 0.5, 0.1111], ["Ga", 0.1667, 0.8333, 0.1111], ["Ga", 0.0, 0.0, 0.1111], ["Ga", 0.1667, 0.3333, 0.1111], ["Ga", 0.3333, 0.6667, 0.1111], ["Ga", 0.3333, 0.1667, 0.1111], ["Ga", 0.5, 0.5, 0.1111], ["Ga", 0.6667, 0.8333, 0.1111], ["Ga", 0.5, 0.0, 0.1111], ["Ga", 0.6667, 0.3333, 0.1111], ["Ga", 0.8333, 0.6667, 0.1111], ["Ga", 0.8333, 0.1667, 0.1111], ["N", 0.1667, 0.6667, 0.1248], ["N", 0.3333, 1.0, 0.1248], ["N", 0.1667, 0.1667, 0.1248], ["N", 0.3333, 0.5, 0.1248], ["N", 0.5, 0.8333, 0.1248], ["N", 0.5, 0.3333, 0.1248], ["N", 0.6667, 0.6667, 0.1248], ["N", 0.8333, 1.0, 0.1248], ["N", 0.6667, 0.1667, 0.1248], ["N", 0.8333, 0.5, 0.1248], ["N", 0.0, 0.8333, 0.1248], ["N", 1.0, 0.3333, 0.1248], ["Ga", 0.1667, 0.6667, 0.1666], ["Ga", 0.3333, 1.0, 0.1666], ["Ga", 0.1667, 0.1667, 0.1666], ["Ga", 0.3333, 0.5, 0.1666], ["Ga", 0.5, 0.8333, 0.1666], ["Ga", 0.5, 0.3333, 0.1666], ["Ga", 0.6667, 0.6667, 0.1666], ["Ga", 0.8333, 1.0, 0.1666], ["Ga", 0.6667, 0.1667, 0.1666], ["Ga", 0.8333, 0.5, 0.1666], ["Ga", 0.0, 0.8333, 0.1666], ["Ga", 1.0, 0.3333, 0.1666], ["N", 0.0, 0.5, 0.1803], ["N", 0.1667, 0.8333, 0.1803], ["N", 0.0, 0.0, 0.1803], ["N", 0.1667, 0.3333, 0.1803], ["N", 0.3333, 0.6667, 0.1803], ["N", 0.3333, 0.1667, 0.1803], ["N", 0.5, 0.5, 0.1803], ["N", 0.6667, 0.8333, 0.1803], ["N", 0.5, 0.0, 0.1803], ["N", 0.6667, 0.3333, 0.1803], ["N", 0.8333, 0.6667, 0.1803], ["N", 0.8333, 0.1667, 0.1803], ["Ga", 0.0, 0.5, 0.2222], ["Ga", 0.1667, 0.8333, 0.2222], ["Ga", 0.0, 0.0, 0.2222], ["Ga", 0.1667, 0.3333, 0.2222], ["Ga", 0.3333, 0.6667, 0.2222], ["Ga", 0.3333, 0.1667, 0.2222], ["Ga", 0.5, 0.5, 0.2222], ["Ga", 0.6667, 0.8333, 0.2222], ["Ga", 0.5, 0.0, 0.2222], ["Ga", 0.6667, 0.3333, 0.2222], ["Ga", 0.8333, 0.6667, 0.2222], ["Ga", 0.8333, 0.1667, 0.2222], ["N", 0.1667, 0.6667, 0.2358], ["N", 0.3333, 1.0, 0.2358], ["N", 0.1667, 0.1667, 0.2358], ["N", 0.3333, 0.5, 0.2358], ["N", 0.5, 0.8333, 0.2358], ["N", 0.5, 0.3333, 0.2358], ["N", 0.6667, 0.6667, 0.2358], ["N", 0.8333, 1.0, 0.2358], ["N", 0.6667, 0.1667, 0.2358], ["N", 0.8333, 0.5, 0.2358], ["N", 0.0, 0.8333, 0.2358], ["N", 1.0, 0.3333, 0.2358], ["H", 0.3333, 1.0, 0.2577], ["H", 0.1667, 0.1667, 0.2577], ["H", 0.3333, 0.5, 0.2577], ["H", 0.5, 0.8333, 0.2577], ["H", 0.6667, 0.6667, 0.2577], ["H", 0.6667, 0.1667, 0.2577], ["H", 0.8333, 0.5, 0.2577], ["H", 0.0, 0.8333, 0.2577], ["H", 1.0, 0.3333, 0.2577], ["O", 0.0026, 0.5618, 0.8573], ["Nb", 0.8477, 0.4325, 0.8777], ["O", 0.8732, 0.6205, 0.8129], ["O", 0.6324, 0.3354, 0.8011], ["Nb", 0.1282, 0.4884, 0.9397], ["N", 0.6724, 0.7262, 0.9072], ["O", 0.218, 0.4197, 0.9107], ["Hf", 0.0863, 0.7135, 0.8276], ["O", 0.4717, 0.6801, 0.6879], ["O", 0.1633, 0.8469, 0.6383], ["O", 0.644, 0.6593, 0.7385], ["O", 0.1896, 0.3468, 0.6406], ["Hf", 0.1501, 0.961, 0.7592], ["O", 0.0015, 0.8755, 0.917], ["Nb", 0.6259, 0.8469, 0.8826], ["N", 0.3273, 0.4746, 0.7444], ["O", 0.242, 0.175, 0.846], ["Nb", 0.5011, 0.5009, 0.7567], ["O", 0.4614, 0.7061, 0.8642], ["N", 0.8173, 0.1582, 0.6407], ["O", 0.193, 0.1707, 0.9111], ["O", 0.7418, 0.2893, 0.9115], ["Nb", 0.6896, 0.5052, 0.8214], ["Nb", 0.233, 0.0189, 0.824], ["O", 0.9812, 0.2357, 0.7446], ["O", 0.0051, 0.1553, 0.6847], ["O", 0.3866, 0.0464, 0.9141], ["Hf", 0.5328, 0.1771, 0.7752], ["N", 0.668, 0.3439, 0.6401], ["O", 0.869, 0.6839, 0.6395], ["O", 0.3462, 0.8465, 0.6902], ["Hf", 0.8242, 0.1096, 0.8446], ["N", 0.3459, 0.3326, 0.6883], ["N", 0.4404, 0.4, 0.9007], ["N", 0.6286, 0.6189, 0.8478], ["Nb", 0.5258, 0.366, 0.6614], ["O", 0.2733, 0.6388, 0.9588], ["N", 0.603, 0.9772, 0.8456], ["O", 0.2896, 0.7708, 0.825], ["O", 0.8688, 0.8792, 0.6899], ["Hf", 0.5755, 0.109, 0.9277], ["O", 0.9785, 0.6934, 0.6889], ["N", 0.8266, 0.8693, 0.9664], ["O", 0.0966, 0.5675, 0.7661], ["N", 0.1248, 0.8695, 0.7978], ["O", 0.6821, 0.5065, 0.6887], ["Hf", 0.8638, 0.5153, 0.6611], ["Hf", 0.811, 0.7051, 0.7164], ["O", 0.7169, 0.2397, 0.7511], ["Nb", 0.6541, 0.1543, 0.6628], ["O", 0.3456, 0.2054, 0.6387], ["Hf", 0.2265, 0.2979, 0.8771], ["Nb", 0.4659, 0.5986, 0.8293], ["O", 0.3538, 0.6763, 0.6401], ["O", 0.691, 0.8568, 0.6389], ["O", 0.8323, 0.6227, 0.9621], ["O", 0.1682, 0.8877, 0.9627], ["Nb", 0.8158, 0.0091, 0.6619], ["O", 0.6494, 0.3012, 0.961], ["Nb", 0.369, 0.2039, 0.7145], ["Hf", 0.9706, 0.0526, 0.7225], ["N", 0.4992, 0.5031, 0.6415], ["Nb", 0.8308, 0.7609, 0.9327], ["N", 0.7891, 0.5625, 0.9084], ["Hf", 0.1282, 0.2455, 0.8155], ["Hf", 0.705, 0.3679, 0.7209], ["O", 0.1688, 0.3442, 0.9605], ["Nb", 0.0532, 0.6276, 0.7315], ["Nb", 0.3329, 0.3506, 0.9364], ["O", 0.61, 0.9689, 0.9071], ["O", 0.5508, 0.011, 0.9629], ["O", 0.8085, 0.3458, 0.6883], ["N", 0.5112, 0.0121, 0.6413], ["N", 0.6703, 0.0094, 0.6852], ["O", 0.1517, 0.3939, 0.7907], ["O", 0.9992, 0.5041, 0.6381], ["N", 0.6882, 0.4298, 0.8594], ["N", 0.1784, 0.0291, 0.685], ["Nb", 0.481, 0.9026, 0.8161], ["O", 0.1666, 0.1338, 0.7356], ["O", 0.5083, 0.7521, 0.804], ["Nb", 0.1688, 0.1697, 0.6617], ["O", 0.8233, 0.2747, 0.8588], ["O", 0.0394, 0.2222, 0.8556], ["O", 0.3604, 0.0738, 0.75], ["O", 0.4165, 0.0596, 0.8113], ["Nb", 0.1435, 0.4285, 0.7511], ["Nb", 0.0479, 0.8644, 0.6633], ["N", 0.9751, 0.4359, 0.9651], ["N", 0.5168, 0.3388, 0.7434], ["O", 0.0034, 0.4996, 0.9122], ["O", 0.4674, 0.478, 0.9611], ["O", 0.7881, 0.9822, 0.7464], ["N", 0.8996, 0.1386, 0.8028], ["O", 0.1661, 0.8149, 0.7367], ["O", 0.6011, 0.0329, 0.7835], ["O", 0.1113, 0.5091, 0.7143], ["O", 0.8078, 0.9503, 0.8677], ["Hf", 0.3518, 0.5148, 0.6644], ["O", 0.3125, 0.1829, 0.9585], ["Nb", 0.8001, 0.1218, 0.7685], ["Nb", 0.4702, 0.8364, 0.6703], ["Nb", 0.6275, 0.5377, 0.8872], ["N", 0.5242, 0.5106, 0.7975], ["N", 0.0202, 0.0098, 0.6398], ["O", 0.1778, 0.1191, 0.7939], ["O", 0.1466, 0.8811, 0.8525], ["Hf", 0.2083, 0.0096, 0.9298], ["N", 0.8557, 0.5591, 0.7361], ["Hf", 0.8232, 0.4498, 0.9413], ["N", 0.5156, 0.2081, 0.6919], ["O", 0.2954, 0.4298, 0.8405], ["O", 0.9543, 0.8724, 0.7408]]}, "definitions": "The barrier for holes is the channel's valence edge less the insulator's, and that for electrons is the insulator's conduction edge less the channel's. By our own rule, the glass's valence edge passes over one filled level for every 20 anions, which in oxides usually puts it 0.2 to 0.7 eV under the highest, and with nitrogen can put it further. Its conduction edge passes over up to as many empty levels that are spread over fewer than ten atoms.", "run_times": ["r²SCAN and HSE06 on the channel's crystal (4 atoms): 11 s on 16 vCPUs (Intel Xeon).", "melt, quench and vibrations of the glass with PET-MAD, 6 runs (105 atoms): 1,470 to 2,579 s each on 4 vCPUs (AMD EPYC).", "r²SCAN relaxation of the glass in the DFT code, 6 runs (105 atoms): 339 to 1,140 s each on 16 vCPUs (AMD EPYC, Intel Xeon).", "levels of the glass in the DFT code, once with HSE06 and twice with dielectric-dependent PBE0, 6 runs (105 atoms): 449 to 666 s each on 16 vCPUs (AMD EPYC, Intel Xeon).", "melt and quench of the insulator on the channel with PET-MAD, 10 runs (281 atoms): 841 to 1,928 s each on 16 vCPUs (AMD EPYC, Intel Xeon).", "r²SCAN relaxation of the stack in the DFT code, 10 runs (371 atoms): 485 to 1,238 s each on 16 vCPUs (AMD EPYC, Intel Xeon)."]}